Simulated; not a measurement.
{"formula": "SnVSe4", "space_group": "C2/m", "property": "Mössbauer parameters", "of": {"nucleus": "119Sn"}, "method": {"name": "r²SCAN+rVV10", "program": "dft", "known_error": "In our tests its isomer shifts missed 27 measured ones by 0.12 mm/s on average, and its splittings were typically a quarter off, and too large for tin(II)."}, "notes": ["The parameters are for atoms at rest. Velocities are for the γ ray of 23.87 keV. The splitting has the sign of eQVzz, for the excited level's tabulated quadrupole moment Q of −132 mb (Stone, IAEA, INDC(NDS)-0833, 2021).", "The hyperfine field rests on the calculated magnetic order, leaves out its orbital and dipolar parts, and isn't given as a value. At Sb in Pd₂MnSb it was 15% too large (Phys. Rev. C 13, OSTI 7362589).", "The isomer shift is against CaSnO₃ or SnO₂, from the density at the nucleus by a straight line that is fitted to the measured shifts of 27 sites. How well it ranks similar crystals hasn't been tested.", "Spin–orbit coupling is left out, which can move the gradients at and beside Sn. In our tests it moved some heavy elements' by next to nothing, and Bi's in Bi₂Se₃ by over half.", "The gradients are those of the magnetic state, whose order, uneven filling of the orbitals or slight distortion can give a site a gradient or an asymmetry that the structure's symmetry forbids.", "The remaining notes are on the crystal's structure and ground state.", "Without a U, r²SCAN+rVV10 can turn an insulating sulfide or selenide with moments into a metal, as r²SCAN did GaV₄S₈ in our tests, though most such metals had no gap in HSE06 either.", "r²SCAN+rVV10 can give a metal moments that are too large, or that the real one lacks, and can choose the wrong order."], "values": {"sites": {"Sn": {"isomer_shift_mm_per_s": 1.66, "quadrupole_splitting_mm_per_s": -0.23, "Vzz_1e21_V_per_m2": 2.66, "asymmetry": 0.62, "Vzz_axis": "towards a neighbouring Se", "contact_hyperfine_field_T": null}}}, "structure": {"cell": {"a": 13.372, "b": 3.604, "c": 6.596, "beta": 118.59}, "sites": [["Sn", "2a", 0, 0, 0], ["V", "2d", 0, 0.5, 0.5], ["Se", "4i", 0.1256, 0, 0.7763], ["Se", "4i", 0.3692, 0, 0.6818]], "relaxed_in": "r²SCAN+rVV10", "starting_structure": "a calculated one from the Alexandria database"}, "ground_state": {"method": "r²SCAN+rVV10", "program": "dft", "energy_above_hull_meV_per_atom": 77, "magnetic_order": "antiferromagnetic"}, "notes_on_the_results": {"notes": ["At Sn the calculation gives a contact hyperfine field of zero.", "By Löwdin's projections, Sn's valence shell holds 1.31 s and 2.07 p electrons, of which the p orbital along the axis of Vzz holds 0.69 electrons, and the two across it 0.69 each on average. These counts move charge from anions to cations, so they compare only between sites with like neighbours, and to about 0.03 electron. In our tests an imbalance of under 0.2 electron followed the gradient poorly. In a few test crystals an s electron was worth about +3.6 mm/s of shift, and a p electron −0.4."]}, "run_times": {"this_property": ["r²SCAN+rVV10 single point with electric field gradients, 2 runs (12 atoms, spin-polarised): 2.3 min (400 k-points) and 2.5 min (735 k-points) on 16 vCPUs (AMD EPYC).", "r²SCAN+rVV10 single point (12 atoms, 384 k-points, spin-polarised): 1.9 min on 16 vCPUs (AMD EPYC).", "Together these used 1.8 vCPU-hours."]}}